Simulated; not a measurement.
{"formula": "LaMg", "space_group": "Pm-3m", "property": "relaxed structure and formation energy", "method": {"name": "r²SCAN", "program": "dft", "known_error": "On alloys and other crystals with few anions or none in our tests, it missed measured formation enthalpies by 0.05 eV per atom and volumes by 1.5% on average. Its competing phases and elements may have used any of our builds. Put on one zero, their energies agreed within 0.13 meV per atom in nine of ten, but about one magnetic run in fifty ended in another state."}, "notes": ["A learned potential took the relaxation's first steps, and DFT finished it. No distortion of lower symmetry was looked for, except any that an order of spins or orbitals brings, so the crystal may be unstable against one.", "The states at the Fermi level are averaged over about 0.1 eV."], "caution": "Some of these results are doubtful; see the notes after them.", "structure": {"cell": {"a": 3.982}, "sites": [["La", "1a", 0, 0, 0], ["Mg", "1b", 0.5, 0.5, 0.5]], "relaxed_in": "r²SCAN", "before_relaxation": {"source": "a calculated one from the Materials Project", "space_group": "Pmma", "cell": {"a": 5.615, "b": 3.801, "c": 5.789}, "sites": [["La", "2e", 0.25, 0, 0.2069], ["Mg", "2f", 0.25, 0.5, 0.6932]]}}, "values": {"formation_energy_eV_per_atom": null, "cohesive_energy_eV_per_atom": 2.95, "band_gap_eV": 0.0, "states_at_fermi_level_per_eV_per_atom": 0.91, "unenhanced_sommerfeld_coefficient_mJ_per_K2_per_mol_of_atoms": 2.15, "density_g_per_cm3": 4.29, "volume_Å3_per_atom": 31.57, "magnetic_order": "antiferromagnetic", "kind_of_order_is_decided_in_this_method": true, "net_moment_μB_per_formula_unit": 0.0, "dimensions_of_bonding": 3, "is_polar": false, "nearest_neighbours_Å": {"La–Mg": 3.45}, "neighbours": {"La": "8 Mg at 3.45 Å and 6 La at 3.98 Å", "Mg": "8 La at 3.45 Å [cube]"}, "shortest_distances_of_other_pairs_Å": {"Mg–Mg": 3.98}, "energy_above_hull_meV_per_atom": null}, "measured": ["Measured at an unlisted temperature: a = 3.970 Å (Iandelli and Palenzona, Journal of the Less-Common Metals 9, 1, 1965; COD 1523871). The relaxed volume is 0.9% larger.", "Measured: Sommerfeld coefficient 3.4 mJ/(K²·mol of atoms) (specific heat).", "Measured: band gap 0 eV (a metal, no gap).", "Measured: volume 31.17 Å³/atom (diffraction).", "Measured: volume 31.05 Å³/atom (diffraction).", "Measured: volume 31.29 Å³/atom (diffraction)."], "notes_on_the_results": {"notes": ["The energy above the hull has no value, since the competing phases weren't searched for spins that no one atom holds, which could lower them too. Nor were the elements, so the formation energy, which such spins could change by much of its size, has no value either.", "The crystal's relaxation began in space group Pmma with 4 atoms in the primitive cell, and ended within 0.03 Å of the higher symmetry of space group Pm-3m.", "The spin density's absolute value adds up to 0.25 μB per formula unit, and the moments within atomic spheres, without their signs, to 0.11. Before it's relaxed, this state lies 1.1 meV per atom below the one without spin, and 1.1 on a finer k-mesh. DFT often gives a metal weak moments that the real one lacks, so this one's may not be real.", "In its magnetic order, a distortion strains the crystal by up to 0.6%, which is averaged out in the structure that is given."]}, "run_times": {"relaxation_and_ground_state": ["The learned potential PET-MAD, first guess at the structure, which DFT may not use (4 atoms): 11 s on 4 vCPUs (AMD EPYC).", "r²SCAN single point, 19 runs: from 5 s (2 atoms, 864 k-points, light settings) to 24 s (4 atoms, 250 k-points, spin-polarised, light settings) on 4 vCPUs (Intel Xeon), summing to 4.2 min.", "r²SCAN single point (8 atoms, 168 k-points, spin-polarised, light settings): 8 s on 16 vCPUs (AMD EPYC).", "r²SCAN relaxation, 4 runs: from 8 s (2 atoms, 1,458 k-points, 2 steps) to 26 s (4 atoms, 320 k-points, 7 steps) on 4 vCPUs (Intel Xeon), summing to 66 s.", "r²SCAN relaxation (4 atoms, 1,728 k-points, 4 steps): 8 s on 16 vCPUs (AMD EPYC).", "r²SCAN single point, 10 runs: from 5 s (2 atoms, 256 k-points, spin-polarised, light settings) to 87 s (4 atoms, 4,096 k-points, spin-polarised) on 4 vCPUs (Intel Xeon), summing to 3.3 min.", "r²SCAN relaxation (4 atoms, 1,728 k-points, spin-polarised, 4 steps): 39 s on 4 vCPUs (Intel Xeon).", "r²SCAN single point with band energies (4 atoms, 1,728 k-points, bands at 164 k-points, spin-polarised): 34 s on 4 vCPUs (Intel Xeon).", "Together these used 44 vCPU-minutes."]}}